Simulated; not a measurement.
{"formula": "RbAgNpSe3", "space_group": "Cmcm", "property": "effective masses", "method": {"name": "r²SCAN+rVV10 without spin–orbit coupling or phonons, as the bare bands' conductivity masses, averaged over each edge's carriers at 300 K", "program": "The DFT code and BoltzTraP2 26.3.1", "known_error": "We have no test on magnets or on bands as narrow as its electrons', whose masses depend strongly on the functional, and whose real carriers often hop as small polarons."}, "notes": ["A carrier's mass is the harmonic mean over directions.", "The distance to the next band is the least at one k-point, among the states within 0.1 eV of the edge.", "The moments are held in their order, which a real crystal may have lost at 300 K. Another order, even of nearly the same energy, can halve or double a heavy mass.", "Values are capped at 50 mₑ. A heavier mass is only rough, and the interpolation's noise can make it far too light.", "In reality an actinide's 5f bands are much changed by spin–orbit coupling and by correlation, which are left out, so the figures for any edge that is made of them are only a rough guide.", "The remaining notes are on the crystal's structure and ground state.", "A partly filled 5f shell has several states in r²SCAN, and a calculation can end in one that is up to 0.1 eV per atom above the lowest, with another gap and another ranking of the magnetic orders.", "The ground state's moments on neptunium are the spins alone, without the orbital moments that spin–orbit coupling brings. The real moments on neptunium, and their order, may be quite different, or they may vanish.", "r²SCAN puts the filled 5f levels of neptunium too high and the empty ones too low, so the real gap may be much wider than r²SCAN's.", "r²SCAN+rVV10 can choose the wrong magnetic order, or give one to a crystal that really has none."], "caution": "Some of these results are doubtful; see the notes after them.", "structure": {"cell": {"a": 4.228, "b": 14.816, "c": 10.81}, "sites": [["Rb", "4c", 0, 0.2538, 0.25], ["Ag", "4c", 0, 0.5421, 0.25], ["Np", "4a", 0, 0, 0], ["Se", "4c", 0, 0.9354, 0.25], ["Se", "8f", 0, 0.3731, 0.5411]], "relaxed_in": "r²SCAN+rVV10", "starting_structure": "a calculated one from the Open Quantum Materials Database"}, "values": {"electron_mass_mₑ": 4.0, "electron_masses_by_direction_mₑ": {"along c": 2.5, "along a": 2.7, "along b": "over 50"}, "electron_density_of_states_mass_mₑ": 8.4, "effective_density_of_conduction_states_at_300_K_per_cm3": 6.1e+20, "distance_to_the_next_conduction_band_of_its_spin_eV": 0.0, "hole_mass_mₑ": 1.6, "hole_masses_by_direction_mₑ": {"along c": 1.0, "along a": 1.1, "along b": "over 50"}, "hole_density_of_states_mass_mₑ": 2.6, "effective_density_of_valence_states_at_300_K_per_cm3": 1.1e+20, "distance_to_the_next_valence_band_of_its_spin_eV": 0.02}, "ground_state": {"method": "r²SCAN+rVV10", "program": "dft", "energy_above_hull_meV_per_atom": 0, "magnetic_order": "antiferromagnetic", "kind_of_order_is_decided_in_this_method": false}, "notes_on_the_results": {"notes": ["Electrons: 2.55 mₑ along c, 2.74 along a and over 780 along b, with a harmonic mean of 3.96. Their density-of-states mass, with all bands and valleys, is 8.40 mₑ. At the edge's own wavevector, the next band of its spin lies 0.04 eV higher. Among the states within 0.1 eV of the edge, that vertical distance falls to zero.", "Holes: 1.04 mₑ along c, 1.10 along a and over 600 along b, with a harmonic mean of 1.60. Their density-of-states mass, with all bands and valleys, is 2.63 mₑ. At the edge's own wavevector, the next band of its spin lies 0.10 eV lower. Among the states within 0.1 eV of the edge, that vertical distance falls to about 0.02 eV.", "HSE06 puts a band edge in another valley, so the masses may differ from these.", "The gap of these bands, 0.82 eV, is well under HSE06's, 1.65, so their edges may be other states than the real ones, or have other shapes.", "The magnetic cell is twice as large as the crystal's primitive cell. That folds the bands, so the next band can be the same one, brought from another wavevector.", "The remaining notes are on the crystal's structure and ground state.", "The magnetic order is undecided, since the lowest states are too close to rank with confidence."]}, "run_times": {"this_property": ["r²SCAN+rVV10 single point with band energies, with its SCF unconverged, 18 runs (24 atoms, 144 k-points, spin-polarised): from 4.9 min (bands at 24 k-points) to 34 min (bands at 6 k-points) on 16 vCPUs, summing to 5.1 h.", "r²SCAN+rVV10 single point with band energies, 9 runs (24 atoms, 144 k-points, spin-polarised): from 22 min (bands at 6 k-points) to 31 min (bands at 249 k-points) on 32 vCPUs (Intel Xeon), summing to 4.1 h.", "BoltzTraP2, band interpolation and Boltzmann transport (24 atoms, 28 bands, 393 irreducible k-points): 12 s on 4 vCPUs (Intel Xeon).", "Together these used 212 vCPU-hours."]}}